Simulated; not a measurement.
{"formula": "YHf4S8", "space_group": "R-3m", "property": "electric field gradients and quadrupole couplings", "method": {"name": "r²SCAN", "program": "dft", "known_error": "In our tests on 74 crystals, 83 quadrupole couplings of various elements lay typically 10% from the measured ones, and within 25% four times in five, though small ones can be far off."}, "notes": ["The gradients are for atoms at rest. Vzz is the tensor's principal value of largest size. A coupling is the size of eQVzz/h, for the isotope's tabulated quadrupole moment Q (Stone, IAEA, INDC(NDS)-0833, 2021). A site's number counts its element's sites in the structure's order.", "Spin–orbit coupling is left out, which can move the gradients at and beside Hf. In our tests it moved some heavy elements' by next to nothing, and Bi's in Bi₂Se₃ by over half."], "caution": "Some of these results are doubtful; see the notes after them.", "values": {"sites": {"Y": {"Vzz_1e21_V_per_m2": -0.95, "asymmetry": 0.0}, "Hf1": {"Vzz_1e21_V_per_m2": -7.13, "asymmetry": 0.0, "isotope": "177Hf", "quadrupole_coupling_size_MHz": 581, "highest_NQR_line_MHz": 125}, "Hf2": {"Vzz_1e21_V_per_m2": -7.1, "asymmetry": 0.13, "isotope": "177Hf", "quadrupole_coupling_size_MHz": 578, "highest_NQR_line_MHz": 124}, "S1": {"Vzz_1e21_V_per_m2": -0.31, "asymmetry": 0.0, "Vzz_axis": "along c", "isotope": "33S", "quadrupole_coupling_size_MHz": 0.512, "highest_NQR_line_MHz": 0.256}, "S2": {"Vzz_1e21_V_per_m2": -0.33, "asymmetry": 0.94, "Vzz_axis": "at 66° to its shortest bond (to Hf)", "isotope": "33S", "quadrupole_coupling_size_MHz": 0.548, "highest_NQR_line_MHz": 0.311}}}, "structure": {"cell": {"a": 7.211, "c": 19.144}, "sites": [["Y", "3a", 0, 0, 0], ["Hf", "3b", 0, 0, 0.5], ["Hf", "9d", 0.5, 0, 0.5], ["S", "6c", 0, 0, 0.2424], ["S", "18h", 0.164, 0.836, 0.5789]], "relaxed_in": "r²SCAN", "starting_structure": "a guess, made by putting other elements into another crystal's structure, and relaxing or resizing it with learned potentials"}, "ground_state": {"method": "r²SCAN", "program": "dft", "energy_above_hull_meV_per_atom": 0, "magnetic_order": "none"}, "notes_on_the_results": {"notes": ["At S1, a coarser mesh of k-points changes the gradient by 6%.", "By Löwdin's projections, S1's p orbital along the axis of Vzz holds 1.57 electrons, and the two across it 1.53 each on average; S2's p orbital along the axis of Vzz holds 1.57 electrons, and the two across it 1.54 each on average. These counts move charge from anions to cations, so they compare only between sites with like neighbours, and to about 0.03 electron. In our tests an imbalance of under 0.2 electron followed the gradient poorly.", "At Y, Hf1 and Hf2, a coarser mesh of k-points may change the gradient by up to a quarter, or by 0.04 × 10²¹ V/m² where it is small.", "Where the asymmetry is near 1, Vzz's sign and axis say little."]}, "run_times": {"this_property": ["r²SCAN single point with electric field gradients (13 atoms, 9×9×9 k-mesh): 11 s on 16 vCPUs (AMD EPYC).", "r²SCAN single point with electric field gradients (13 atoms, 7×7×7 k-mesh): 19 s on 4 vCPUs (AMD EPYC).", "r²SCAN single point (13 atoms, 7×7×7 k-mesh): 32 s on 4 vCPUs (AMD EPYC).", "Together these used 6.3 vCPU-minutes."]}}